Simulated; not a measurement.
{"formula": "PbPaCl6", "space_group": "C2/m", "property": "relaxed structure and formation energy", "method": {"name": "r²SCAN+rVV10", "program": "dft", "known_error": "On compounds of Pa to Cm in our tests, with or without rVV10, it missed over 50 measured formation enthalpies by 0.07 to 0.08 eV per atom and 147 volumes by 2.2% on average. Its competing phases and elements may have used any of our builds. Put on one zero, their energies agreed within 0.13 meV per atom in nine of ten, but about one magnetic run in fifty ended in another state."}, "notes": ["A learned potential took the relaxation's first steps, and DFT finished it. No distortion of lower symmetry was looked for, except any that an order of spins or orbitals brings, so the crystal may be unstable against one.", "The values with spin–orbit coupling rest on a further run, with no atom moved and the spins started along c. All the others leave it out. With Pa to Cm we haven't tested the coupling's effect on the formation energy against measurement, and it can differ much between functionals and between programs.", "The hull is built from a list of measured and predicted phases of these elements, in the same method. Most of those were relaxed by a learned potential and then loosely by DFT, which in a few left the potential's cell as it was.", "In our tests the cohesive energies of Th to Cm missed by up to 1 eV per atom.", "Without spin–orbit coupling, which lowers free atoms of Tl, Pb, Bi and Po, the cohesive energy is too high.", "A label such as Cl1 counts that element's sites, in the structure's order.", "The formation energy is relative to fcc Pb, tetragonal Pa and Cl₂ molecules.", "Our list of phases has no other structure of this formula, so none was compared.", "Few compounds of Pa have been made, so a missing competing phase is likelier than usual.", "A partly filled 5f shell has several states in r²SCAN, and a calculation can end in one that is up to 0.1 eV per atom above the lowest, with another gap and another ranking of the magnetic orders.", "The moments on protactinium are the spins alone, without the orbital moment, which opposes the spin and is usually as large or larger. The real moments on protactinium, and their order, may be quite different, or they may vanish.", "Protactinium has no stable isotope, so this crystal is radioactive.", "Its two gaps alone don't show whether spin–orbit coupling has inverted the bands.", "With spin–orbit coupling a gap in r²SCAN+rVV10 is usually too narrow, unless the bands are inverted, so it needn't be nearer the real one than the gap without.", "r²SCAN+rVV10 can choose the wrong magnetic order, or give one to a crystal that really has none."], "caution": "Some of these results are doubtful; see the notes after them.", "values": {"formation_energy_eV_per_atom": -1.931, "energy_above_hull_meV_per_atom": 54, "cohesive_energy_eV_per_atom": 4.16, "band_gap_eV": 1.06, "gap_is_direct": false, "least_direct_gap_eV": 1.08, "density_g_per_cm3": 4.33, "volume_Å3_per_atom": 31.2, "magnetic_order": "ferromagnetic", "kind_of_order_is_decided_in_this_method": false, "net_moment_μB_per_formula_unit": 1.0, "formation_energy_with_spin_orbit_eV_per_atom": -1.888, "band_gap_with_spin_orbit_eV": 0.81, "dimensions_of_bonding": 2, "is_polar": false, "nearest_neighbours_Å": {"Pa–Cl": 2.64, "Pb–Cl": 2.87}, "neighbours": {"Pb": "6 Cl (2 at 2.87 and 4 at 2.90 Å) [PbCl₆ octahedron, angles 77 to 103°]", "Pa": "6 Cl (2 at 2.64 and 4 at 2.66 Å) [PaCl₆ octahedron, angles 86 to 94°]", "Cl1": "1 Pa at 2.64 Å and 1 Pb at 2.87 Å", "Cl2": "1 Pa at 2.66 Å and 1 Pb at 2.90 Å"}, "lowest_mixture_of_other_formulas": [{"formula": "PaCl4", "space_group": "I4_1/a", "share_of_atoms": 0.625, "formation_energy_eV_per_atom": -2.297, "structure_is_by_analogy": true}, {"formula": "PbCl2", "space_group": "Pnma", "share_of_atoms": 0.375, "formation_energy_eV_per_atom": -1.464, "structure_is_from": "the Materials Project"}], "energy_above_that_mixture_meV_per_atom": 54}, "structure": {"cell": {"a": 6.946, "b": 10.849, "c": 6.866, "beta": 105.23}, "sites": [["Pb", "2a", 0, 0, 0], ["Pa", "2d", 0, 0.5, 0.5], ["Cl", "4i", 0.2366, 0, 0.7151], ["Cl", "8j", 0.2175, 0.333, 0.7457]], "relaxed_in": "r²SCAN+rVV10", "before_relaxation": {"source": "a calculated one from the Open Quantum Materials Database", "space_group": "C2/m", "cell": {"a": 6.98, "b": 11.583, "c": 6.942, "beta": 105.47}, "sites": [["Pb", "2a", 0, 0, 0], ["Pa", "2d", 0, 0.5, 0.5], ["Cl", "4i", 0.2532, 0, 0.7299], ["Cl", "8j", 0.2252, 0.3436, 0.7361]]}}, "notes_on_the_results": {"notes": ["Another state ties with parallel spins, which are shown by convention.", "The lowest orders that were compared lie within 1 meV per magnetic atom of each other, so in this method the crystal would order only below about 10 K, if at all, unless other pairs of spins couple more strongly.", "Through its 6 Cl, Pb shares edges with 2 Pa, and corners with 2 Pa. Through its 6 Cl, Pa shares edges with 2 Pb, and corners with 2 Pb.", "The strongest bonds, judged by their lengths, form layers, and the shortest contact between those is Cl–Cl at 3.62 Å.", "The PaCl₄ in the mixture lies 2 meV per atom below a measured form, which is in space group I4_1/amd (COD 4031206).", "The magnetic order is undecided, since the lowest states are too close to rank with confidence.", "The gap depends on the order: in r²SCAN+rVV10 and on the same k-points, another state, with opposed spins and no net moment, has a gap that is 0.13 eV wider.", "The band gap is indirect, from Γ to a point near k = (0.42, 0, −0.57). Both edges of the gap belong to the majority spin. The least direct gap within one spin lies at a point near k = (0.4, 0.02, −0.59). r²SCAN puts the filled 5f levels of protactinium too high and the empty ones too low, so the real gap may be much wider than r²SCAN's, as it was by 1.5 to 2 eV in our tests of three dioxides. Here k is in the reciprocal axes of the conventional cell."]}, "run_times": {"relaxation_and_ground_state": ["The learned potential PET-MAD, first guess at the structure, which DFT may not use (8 atoms): 10 s on 4 vCPUs (AMD EPYC).", "r²SCAN+rVV10 single point, 6 runs (8 atoms): from 9 s (45 k-points, light settings) to 19 s (36 k-points, spin-polarised) on 4 vCPUs (Intel Xeon), summing to 86 s.", "r²SCAN+rVV10 single point, 5 runs (16 atoms, spin-polarised, light settings): from 5 s (32 k-points) to 9 s (30 k-points) on 16 vCPUs, summing to 32 s.", "r²SCAN+rVV10 relaxation, 4 runs (spin-polarised): from 8 s (8 atoms, 180 k-points, 2 steps) to 18 s (16 atoms, 96 k-points, 2 steps) on 16 vCPUs (AMD EPYC), summing to 53 s.", "r²SCAN+rVV10 single point with band energies, 3 runs (8 atoms, 192 k-points, spin-polarised): from 7 s (bands at 10 k-points) to 45 s (bands at 88 k-points) on 16 vCPUs, summing to 63 s.", "r²SCAN+rVV10 single point with band energies (8 atoms, 3×3×3 k-mesh, bands at 18 k-points, spin-polarised): 15 s on 4 vCPUs (Intel Xeon).", "r²SCAN+rVV10+SOC single point with band energies, 2 runs (8 atoms, 3×3×3 k-mesh): 9 s (with a search for the band edges over many further k-points) and 11 s (bands at 18 k-points) on 16 vCPUs (AMD EPYC).", "Together these used 52 vCPU-minutes."]}}